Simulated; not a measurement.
{"formula": "RhSbSe", "space_group": "P2_13", "property": "point defect", "of": {"defect": "Se vacancy"}, "method": {"name": "DD-RSH-CAM supercell at one k-point, with the atoms held where r²SCAN left them after a search in PBEsol, and corrected for its size", "program": "VASP 6.6.1, with our DFT code for the band gap and the permittivities, our DFT code for the step to the valence-band top, and pydefect 0.10.1 for the correction", "known_error": "Seven anion vacancies' levels were 0.2 eV from measured ones on average. Any check of this hybrid's levels against measurement, here or in the notes, used r²SCAN's step from the supercell's highest filled level to the valence-band top. None was repeated with the hybrid's own step, which is used here. That step is calculated in our DFT code, and is taken to be the same in VASP."}, "caution": "Some of these results are doubtful; see the notes after them.", "structure": {"cell": {"a": 6.224}, "sites": [["Rh", "4a", 0.2539, 0.2539, 0.2539], ["Sb", "4a", 0.6271, 0.6271, 0.6271], ["Se", "4a", 0.8713, 0.8713, 0.8713]], "relaxed_in": "r²SCAN", "starting_structure": "a calculated one from the Materials Project"}, "values": {"host_band_gap_eV": 1.01, "stable_charges": [2, 1, 0], "transition_levels": [{"charges": "+2/+1", "above_valence_band_eV": 0.16, "below_conduction_band_eV": 0.85}, {"charges": "+1/0", "above_valence_band_eV": 0.24, "below_conduction_band_eV": 0.77}]}, "ground_state": {"method": "r²SCAN", "program": "our DFT code", "energy_above_hull_meV_per_atom": 0, "magnetic_order": "none"}, "notes_on_the_results": {"notes": ["Charges from +2 to −2 were calculated, in a supercell of 48 atoms whose images lie 10.8 Å apart. There, at one mean-value k-point, away from Γ, VASP relaxed 14 defect structures with PBEsol, and then, with r²SCAN, the best at each charge that the defect held. A relaxation stops, often at its first step in the second functional, once it is predicted to gain under 4 meV more in the first or 8 meV in the second, and that gain is counted. One that runs out of steps may have up to 50 meV left. The size correction (after Kumagai and Oba) uses a static permittivity of 25.", "VASP then ran DD-RSH-CAM on three of the defect's structures and on the perfect cell, with the atoms held. Those are the states that were stable in r²SCAN or might become so, and the hybrid hasn't tested any other charge. The valence-band top is the perfect cell's highest level, moved by DD-RSH-CAM's own step from its k-point to the true top, and the gap of 1.0 eV is DD-RSH-CAM's by our DFT code. These values leave out spin–orbit coupling, which narrows the ground state's gap by 0.05 eV. The step from the perfect cell's highest filled level to the valence-band top is 0.36 eV, by two DD-RSH-CAM runs in our DFT code on r²SCAN's structures: the perfect supercell at its one k-point, and the crystal's own cell on a k-mesh. Having only one k-point shifts that level, usually downwards through the exact exchange, and counting the step from it cancels that error. DD-RSH-CAM's share of exact exchange falls from 100% at short range to 5% at long range, which is the inverse of the crystal's electronic permittivity, and is half way between at 0.4 Å. Where a band edge is made of d levels whose shell isn't full, DD-RSH-CAM's gap can be far too wide: by 1 to 3 eV in the monoxides from MnO to NiO (Liu et al., 2020, J. Phys.: Condens. Matter 32, 015502). In our tests it is 0.7 eV too wide in TiO₂, whose shell is empty, and in LiCoO₂, whose cobalt has no moment, it is 6.5 eV where HSE06 gives 4.2.", "As the Fermi level rises through the gap, the defect's charge goes from +2 to +1, then 0. (+2/+1) lies 0.16 eV above the valence-band top and 0.85 eV below the conduction-band bottom. (+1/0) lies 0.24 eV above the valence-band top and 0.77 eV below the conduction-band bottom. No negative state was found to be stable in the gap.", "Counting from the valence-band top, the study from r²SCAN's energies, in HSE06's gap of 1.2 eV, has (+2/+1) at 0.34 eV; (+1/0) at 0.40 eV. That puts (+2/+1) 0.86 eV and (+1/0) 0.79 eV below HSE06's conduction-band bottom.", "At a charge of 0, its 3 nearest Rh (at first 2.57 Å away) move about 0.05 Å outwards, and its nearest Sb (at first 2.63 Å away) moves about 0.5 Å inwards. At a charge of +1, with one unpaired electron and 32% of the atoms' spin on one Sb, its 3 nearest Rh (at first 2.57 Å away) move about 0.1 Å outwards, and its nearest Sb (at first 2.63 Å away) moves about 0.1 Å inwards. At a charge of +2, its 3 nearest Rh (at first 2.57 Å away) move about 0.1 Å outwards, and its nearest Sb (at first 2.63 Å away) moves about 0.1 Å outwards.", "That near the valence-band top, and at so high a charge, (+2/+1) may not lie in the gap at all, given the error of the correction for the cell's size.", "The charge +1 is stable by only 0.04 eV, which is within this method's error, so it may not be stable at all.", "The remaining notes are on the crystal's structure and ground state.", "Without spin–orbit coupling, a narrow gap in r²SCAN of a compound of Sb, Te, Hg or Tl can be too wide as well as too narrow."]}, "run_times": {"this_property": ["Our DFT code, r²SCAN DFPT permittivity and Born charges with their ground state (12 atoms, 5×5×5 k-mesh, further k-points of its own for the field's response): 32 s on 16 vCPUs (AMD EPYC).", "Our DFT code, RPA@r²SCAN dielectric matrix at one q-point with its ground state (12 atoms, 4 k-points, 1,006 empty bands, 150 eV screening cutoff): 22 s on 16 vCPUs (AMD EPYC).", "Our DFT code, DD-RSH-CAM single point, 2 runs (12 atoms, 54 k-points): 61 to 65 s each on 16 vCPUs (AMD EPYC).", "Our DFT code, DD-RSH-CAM's screened stand-in single point with band energies (12 atoms, 54 k-points, bands at 5 k-points): 2.5 min on 16 vCPUs (AMD EPYC).", "Our DFT code, HSE06 single point with band energies (12 atoms, 54 k-points, bands at 5 k-points): 1.7 min on 16 vCPUs (AMD EPYC).", "Our DFT code, HSE06 single point (12 atoms, 54 k-points): 33 s on 16 vCPUs (AMD EPYC).", "Our DFT code, r²SCAN single point with band energies (12 atoms, 5×5×5 k-mesh, bands at 4 k-points): 10 s on 4 vCPUs (AMD EPYC).", "Our DFT code, r²SCAN DFPT Γ-point phonons, permittivity and Born charges with their ground state (12 atoms, 5×5×5 k-mesh, further k-points of its own for the field's response): 73 s on 16 vCPUs (AMD EPYC).", "pydefect, finite-size charge corrections, 15 runs: 2 to 3 s each on 4 vCPUs, summing to 35 s.", "Our DFT code, DD-RSH-CAM single point of the perfect supercell for the step to the valence-band top (48 atoms, 1 k-point): 49 s on 16 vCPUs (Intel Xeon).", "Our DFT code, DD-RSH-CAM single point with band edges for the step to the valence-band top (12 atoms, 64 k-points): 68 s on 16 vCPUs (Intel Xeon).", "Its runs, timed or not, include those on the perfect crystal, and the semilocal search for the defect's structures."]}}